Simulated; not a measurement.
{"formula": "Hf3NbSe8", "space_group": "R-3m", "property": "relaxed structure and formation energy", "method": {"name": "r²SCAN+rVV10", "program": "dft", "known_error": "On layered crystals in our tests, it missed measured formation enthalpies by 0.08 eV per atom and volumes by 1.9% on average. Its competing phases and elements may have used any of our builds. Put on one zero, their energies agreed within 0.13 meV per atom in nine of ten, but about one magnetic run in fifty ended in another state."}, "notes": ["The values with spin–orbit coupling rest on a further run, with no atom moved and the spins started along c. All the others leave it out.", "The hull is built from a list of measured and predicted phases of these elements, in the same method. Most of those were relaxed by a learned potential and then loosely by DFT, which in a few left the potential's cell as it was.", "In our tests the cohesive energies of 22 transition metals missed by 0.4 eV per atom on average, and a compound carries its elements' errors in proportion.", "The states at the Fermi level are averaged over about 0.1 eV.", "A label such as Se1 counts that element's sites, in the structure's order.", "The formation energy is relative to hcp Hf, bcc Nb and trigonal Se.", "Our list of phases has no other structure of this formula, so none was compared."], "caution": "Some of these results are doubtful; see the notes after them.", "values": {"formation_energy_eV_per_atom": -1.36, "energy_above_hull_meV_per_atom": 51, "cohesive_energy_eV_per_atom": 5.4, "band_gap_eV": 0.0, "states_at_fermi_level_per_eV_per_atom": 0.19, "unenhanced_sommerfeld_coefficient_mJ_per_K2_per_mol_of_atoms": 0.45, "density_g_per_cm3": 6.96, "volume_Å3_per_atom": 25.05, "magnetic_order": "antiferromagnetic", "kind_of_order_is_decided_in_this_method": true, "net_moment_μB_per_formula_unit": 0.0, "formation_energy_with_spin_orbit_eV_per_atom": -1.359, "band_gap_with_spin_orbit_eV": 0.0, "states_at_fermi_level_with_spin_orbit_per_eV_per_atom": 0.19, "dimensions_of_bonding": 2, "is_polar": false, "nearest_neighbours_Å": {"Nb–Se": 2.63, "Hf–Se": 2.66}, "neighbours": {"Hf": "6 Se at 2.66 Å [HfSe₆ octahedron]", "Nb": "6 Se at 2.63 Å [NbSe₆ octahedron]", "Se1": "3 Hf at 2.66 Å", "Se2": "1 Nb at 2.63 Å and 2 Hf at 2.66 Å"}, "shortest_distances_of_other_pairs_Å": {"Hf–Hf": 3.7, "Hf–Nb": 3.7}, "lowest_mixture_of_other_formulas": [{"formula": "HfSe2", "space_group": "P-3m1", "share_of_atoms": 0.75, "formation_energy_eV_per_atom": -1.545, "structure_is_from": "the Materials Project"}, {"formula": "NbSe2", "space_group": "P6_3/mmc", "share_of_atoms": 0.25, "formation_energy_eV_per_atom": -1.009, "structure_is_from": "the Materials Project"}], "energy_above_that_mixture_meV_per_atom": 51}, "structure": {"cell": {"a": 7.393, "c": 19.049}, "sites": [["Hf", "9d", 0.5, 0, 0.5], ["Nb", "3b", 0, 0, 0.5], ["Se", "6c", 0, 0, 0.2498], ["Se", "18h", 0.1644, 0.8356, 0.5827]], "relaxed_in": "r²SCAN+rVV10", "before_relaxation": {"source": "a calculated one from the Alexandria database", "space_group": "C2/m", "cell": {"a": 12.797, "b": 7.389, "c": 8.166, "beta": 122.06}, "sites": [["Hf", "2a", 0, 0, 0], ["Hf", "4e", 0.25, 0.25, 0], ["Nb", "2b", 0, 0.5, 0], ["Se", "4i", 0.2456, 0, 0.233], ["Se", "4i", 0.2576, 0, 0.7686], ["Se", "8j", 0.0038, 0.2538, 0.7685]]}}, "notes_on_the_results": {"notes": ["DFT reaches this structure both by itself and after a learned potential has taken the relaxation's first steps. No distortion of lower symmetry was looked for, except any that an order of spins or orbitals brings, so the crystal may be unstable against one.", "The crystal's relaxation began in space group C2/m with 12 atoms in the primitive cell, and ended within 0.03 Å of the higher symmetry of space group R-3m.", "Through its 6 Se, Hf shares edges with 4 Hf and 2 Nb. Through its 6 Se, Nb shares edges with 6 Hf.", "The strongest bonds, judged by their lengths, form layers, and the shortest contact between those is Se–Se at 3.82 Å.", "DFT often gives a metal weak moments that the real one lacks, so this one's may not be real."]}, "run_times": {"relaxation_and_ground_state": ["The learned potential PET-MAD, first guess at the structure, which DFT may not use (12 atoms): 11 s on 4 vCPUs (AMD EPYC).", "r²SCAN+rVV10 single point, 2 runs (12 atoms, 3×3×3 k-mesh, spin-polarised): 18 to 20 s each on 4 vCPUs (Intel Xeon).", "r²SCAN+rVV10 single point, 21 runs (light settings): from 6 s (24 atoms, 25 k-points, spin-polarised) to 2.1 min (48 atoms, 32 k-points, spin-polarised) on 16 vCPUs, summing to 9.7 min.", "r²SCAN+rVV10 relaxation, 12 runs: from 12 s (24 atoms, 64 k-points, spin-polarised, 2 steps) to 1.8 min (12 atoms, 5×5×5 k-mesh, spin-polarised, 9 steps) on 16 vCPUs, summing to 11 min.", "r²SCAN+rVV10 single point (24 atoms, 60 k-points, spin-polarised, light settings): 1.7 min on 16 vCPUs (AMD EPYC).", "r²SCAN+rVV10 single point with band energies (24 atoms, 192 k-points, bands at 48 k-points, spin-polarised): 46 s on 16 vCPUs (AMD EPYC).", "r²SCAN+rVV10 single point with density of states, 2 runs (24 atoms, 32 k-points, 256-point k-mesh for the density of states, spin-polarised): 20 s each on 16 vCPUs (AMD EPYC).", "r²SCAN+rVV10+SOC single point with density of states (24 atoms, 32 k-points, 256-point k-mesh for the density of states): 1.7 min on 16 vCPUs (AMD EPYC).", "Together these used 6.8 vCPU-hours."]}}